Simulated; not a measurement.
{"formula": "CsMnSb", "space_group": "P4/nmm", "property": "orbital make-up of the electronic states", "method": {"name": "r²SCAN+rVV10, with Löwdin's projections of the states", "program": "our DFT code", "known_error": "In our tests on 61 crystals, our DFT code and VASP agreed within 0.05 eV on a centre and 1 point on a share nine times in ten, but another choice of orbitals often changes a share by 10 to 60% of itself, and typically moves a centre by 0.1 eV, or by 0.3 for an early metal's d and 0.7 for a metal's p."}, "notes": ["Our DFT code projects the states on free atoms' orbitals, made orthogonal by Löwdin's method, and our own script averages over energy, so counts and shares are approximate.", "A shell's centre is the mean energy of the middle 80% of its filled states, over all its element's atoms, and its marks are the means around their 10% and 90% points. Its count includes its share of the bonds, so a formally empty shell has one too.", "Energies are from the valence-band top, and states are counted down to −12 eV, or −17 for Cs 5p, Sb 5s and Sb 5p. A shell may have gaps between its marks, so its centre is a mean and needn't be a level. Weight in a distant band can pull a mark far out, and the centre too.", "The shares of the highest filled and the lowest empty state are means over any states that are degenerate with them. Those within 0.3 eV can differ, since a flatter band nearby can outweigh that state.", "The empty d shell of Cs isn't projected on, so the other atoms' shares take in part of that weight.", "These states are calculated without spin–orbit coupling, which would split Cs 5p and Sb 5p.", "The remaining notes are on the crystal's structure and ground state.", "Without a U, the gap in r²SCAN+rVV10 of a compound with moments on an open d shell can be several times too narrow.", "With spin–orbit coupling a gap in r²SCAN+rVV10 is usually too narrow, so it needn't be nearer the real one than the gap without.", "r²SCAN+rVV10 can choose the wrong magnetic order, or give one to a crystal that really has none."], "caution": "Some of these results are doubtful; see the notes after them.", "structure": {"origin_choice": 2, "cell": {"a": 4.726, "c": 8.914}, "sites": [["Cs", "2c", 0.25, 0.25, 0.358], ["Mn", "2a", 0.75, 0.25, 0], ["Sb", "2c", 0.25, 0.25, 0.8306]], "relaxed_in": "r²SCAN+rVV10", "starting_structure": "a calculated one from the Materials Project"}, "values": {"filled_shells": {"Cs 5p": {"electrons_per_atom": 5.9, "centre_eV": -9.81, "lower_mark_eV": -10.3, "upper_mark_eV": -9.1}, "Mn 3d": {"electrons_per_atom": 5.4, "centre_eV": -3.14, "lower_mark_eV": -3.7, "upper_mark_eV": -1.3}, "Sb 5s": {"electrons_per_atom": 1.7, "centre_eV": -8.74, "lower_mark_eV": -10.2, "upper_mark_eV": -6.2}, "Sb 5p": {"electrons_per_atom": 4.6, "centre_eV": -1.81, "lower_mark_eV": -3.7, "upper_mark_eV": -0.4}}, "shares_within_0.3_eV_of_the_valence_band_top_percent": {"Sb 5p": 64, "Mn 3d": 27, "the rest": 9}, "shares_within_0.3_eV_of_the_conduction_band_bottom_percent": {"Mn 3d": 25, "Sb 5p": 3, "the rest": 72}, "shares_of_the_highest_filled_state_percent": {"Sb 5p": 61, "Mn 3d": 34, "the rest": 5}, "shares_of_the_lowest_empty_state_percent": {"Mn 3d": 20, "Sb 5p": 2, "the rest": 78}}, "ground_state": {"method": "r²SCAN+rVV10", "program": "our DFT code", "energy_above_hull_meV_per_atom": 0, "magnetic_order": "antiferromagnetic"}, "notes_on_the_results": {"notes": ["The highest energy at which Cs 5p holds most of the states is −8.94 eV, with no empty range between that and the next filled states.", "The rest of the states lies in shells that aren't named, such as most elements' outer s, or in no orbital, as between the atoms. At the conduction-band bottom it is so large that the named shells are a poor description. Most metals' empty p shells aren't projected on, so their neighbours' counts and shares take in part of that weight."]}, "run_times": {"this_property": ["Our DFT code, r²SCAN+rVV10 single point with density of states (12 atoms, 108 k-points, 576-point k-mesh for the density of states, spin-polarised): 51 s on 16 vCPUs (AMD EPYC)."]}}